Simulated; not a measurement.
{"formula": "HfTi2V", "space_group": "P4/mmm", "property": "magnetic moments under pressure", "method": {"name": "r²SCAN, from cells of slightly less and more volume with the shape and atoms relaxed, at 0 K", "program": "dft", "known_error": "In our tests of r²SCAN on three strongly magnetic metals, the net moment's fall with pressure was within 12% of the measured one in two of them, but three times too small in YFe₂, and in 29 crystals whose d ln m/d ln V was 1 or more, another meta-GGA found no magnetic order in half, and typically differed by a factor of two in the rest."}, "notes": ["The values leave out spin–orbit coupling.", "The remaining notes are on the crystal's structure and ground state.", "r²SCAN can give a metal moments that are too large, or that the real one lacks, and can choose the wrong order."], "values": {"log_moment_slope_with_log_volume": 1.05, "hydrostatic_bulk_modulus_GPa": 112}, "structure": {"cell": {"a": 3.179, "c": 7.13}, "sites": [["Hf", "1a", 0, 0, 0], ["Ti", "2h", 0.5, 0.5, 0.2773], ["V", "1b", 0, 0, 0.5]], "relaxed_in": "r²SCAN", "starting_structure": "a calculated one from the Alexandria database"}, "ground_state": {"method": "r²SCAN", "program": "dft", "energy_above_hull_meV_per_atom": 43, "magnetic_order": "antiferromagnetic"}, "notes_on_the_results": {"notes": ["With 2% less and more volume (steps of 0.02 in ln V), and the shape and atoms relaxed, in the same magnetic order, the pressure changes by +2.33 and −2.17 GPa, which is a bulk modulus of 112 GPa. Each 1% of volume changes a by 0.31% and c by 0.39%.", "The integral of the spin density's size, which is 0.87 μB per atom, changes by −2.10% when squeezed and by +2.11% when stretched, so d ln m/d ln V is 1.05."]}, "run_times": {"this_property": ["r²SCAN relaxation in a fixed cell, 5 runs (8 atoms, 640 k-points, spin-polarised): from 17 s (1 step) to 43 s (3 steps) on 16 vCPUs (Intel Xeon), summing to 2.4 min."]}}